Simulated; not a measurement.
{"formula": "RbK3(SeO3)2", "space_group": "P-3", "property": "orbital make-up of the electronic states", "method": {"name": "r²SCAN, with Löwdin's projections of the states", "program": "our DFT code", "known_error": "In our tests on 61 crystals, our DFT code and VASP agreed within 0.05 eV on a centre and 1 point on a share nine times in ten, but another choice of orbitals often changes a share by 10 to 60% of itself, and typically moves a centre by 0.1 eV, or by 0.3 for an early metal's d and 0.7 for a metal's p."}, "notes": ["Our DFT code projects the states on free atoms' orbitals, made orthogonal by Löwdin's method, and our own script averages over energy, so counts and shares are approximate.", "A shell's centre is the mean energy of the middle 80% of its filled states, over all its element's atoms, and its marks are the means around their 10% and 90% points. Its count includes its share of the bonds, so a formally empty shell has one too.", "What a shell has below the lowest energy that is counted, as in the 2s bands of N, O and F, is left out, so its count can be short.", "Energies are from the valence-band top, and states are counted down to −12 eV, or −17 for Rb 4p and K 3p. A shell may have gaps between its marks, so its centre is a mean and needn't be a level. Weight in a distant band can pull a mark far out, and the centre too.", "The shares of the highest filled and the lowest empty state are means over any states that are degenerate with them. Those within 0.3 eV can differ, since a flatter band nearby can outweigh that state.", "These states are calculated without spin–orbit coupling, which would split Rb 4p and Se 4p.", "The remaining notes are on the crystal's structure and ground state.", "The gap in r²SCAN is typically 20 to 30% too narrow, by our tests."], "caution": "Some of these results are doubtful; see the notes after them.", "values": {"filled_shells": {"Rb 4p": {"electrons_per_atom": 6.0, "centre_eV": -9.16, "lower_mark_eV": -9.2, "upper_mark_eV": -9.0}, "K 3p": {"electrons_per_atom": 6.0, "centre_eV": -11.9, "lower_mark_eV": -12.1, "upper_mark_eV": -11.6}, "Se 4p": {"electrons_per_atom": 2.2, "centre_eV": -4.43, "lower_mark_eV": -5.7, "upper_mark_eV": -1.5}, "O 2p": {"electrons_per_atom": 5.0, "centre_eV": -1.98, "lower_mark_eV": -5.1, "upper_mark_eV": -0.4}}, "shares_within_0.3_eV_of_the_valence_band_top_percent": {"O 2p": 73, "Se 4p": 12, "the rest": 15}, "shares_within_0.3_eV_of_the_conduction_band_bottom_percent": {"Se 4p": 34, "O 2p": 22, "the rest": 43}, "shares_of_the_highest_filled_state_percent": {"O 2p": 77, "Se 4p": 10, "the rest": 13}, "shares_of_the_lowest_empty_state_percent": {"Se 4p": 34, "O 2p": 21, "the rest": 45}}, "structure": {"cell": {"a": 6.193, "c": 7.2}, "sites": [["Rb", "1a", 0, 0, 0], ["K", "1b", 0, 0, 0.5], ["K", "2d", "1/3", "2/3", 0.3639], ["Se", "2d", "1/3", "2/3", 0.8223], ["O", "6g", 0.1292, 0.3915, 0.7212]], "relaxed_in": "r²SCAN", "starting_structure": "a calculated one, made by putting other elements into a structure from the Materials Project or the Crystallography Open Database and relaxing it with the learned potential PET-OMat"}, "ground_state": {"method": "r²SCAN", "program": "our DFT code", "energy_above_hull_meV_per_atom": 11, "magnetic_order": "none"}, "notes_on_the_results": {"notes": ["The highest energy at which Rb 4p holds most of the states is −8.95 eV, and the next band begins 4.00 eV above that. The highest energy at which K 3p holds most of the states is −11.55 eV, and the next band begins 1.35 eV above that.", "The rest of the states lies in shells that aren't named, such as most elements' outer s, or in no orbital, as between the atoms. At the conduction-band bottom it is so large that the named shells are a poor description. Most metals' empty p shells aren't projected on, so their neighbours' counts and shares take in part of that weight."]}, "run_times": {"this_property": ["Our DFT code, r²SCAN single point with density of states (12 atoms, 100 k-points, 968-point k-mesh for the density of states): 29 s on 16 vCPUs (Intel Xeon)."]}}